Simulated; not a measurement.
{"material": "amorphous Lu₀.₉Hf₀.₁O₀.₉₄N₀.₄ on 4H-SiC", "family": "amorphous insulators on GaN and silicon carbide", "design": {"channel": "4H-SiC", "host": "Lu", "guest": "Hf", "share": 0.1, "nitrogen": 0.3}, "what": "one periodic stack of amorphous Lu₀.₉Hf₀.₁O₀.₉₄N₀.₄ and 4H-SiC(0001), with two interfaces", "formula": "Hf4Lu38C120H24N20O47Si120", "method": "Quenched from the melt with the learned potential PET-MAD, and partly relaxed in r²SCAN with the channel's inner planes held. The barriers use this stack's line-up, HSE06 edges for the channel, and dielectric-dependent PBE0 edges for the vibrating glass. The channel is two mirrored halves, whose backs are capped with hydrogen and face each other across a gap.", "check_against_measurements": {"summary": "Barriers for holes were compared with 18 photoemission values from three groups, mostly of simple oxides on GaN. A change of insulator within one group's values was 0.63 eV off, against 1.03 eV for predicting no change, but among the metal oxides alone it was hardly better than predicting no change. Barriers for electrons failed the same check (1.6 eV off, no better than no change), and oxynitrides, the interface's own dipole and the other properties are unchecked.", "properties": {"barrier for holes": {"bar": "missed, with an error in a change of 0.63 eV, where 0.5 was allowed and predicting no change gives 1.03", "least_change_taken_as_resolved": "0.65 eV"}}, "failed": {"barrier for electrons": "an error in a change of 1.63 eV, against a bar of 0.50 and 1.60 for predicting no change"}}, "known_limit": "Against 12 measured cases on GaN and SiC, ten of this method's conduction edges were within about 0.8 eV, as often high as low. MgO's was about 3 eV too low, and that of an oxide of Al and Ti 1.5 eV too high. So a change in the barrier for electrons between insulators was no better than predicting none.", "caveats": ["By our own rule, a cell is partly crystallised if its cations' strongest Bragg peak is over half a perfect crystal's. Glassy ones have 0.15 to 0.4 of it, and some lie between.", "The hybrid's gaps of these glasses can miss those of real films by about 2 eV either way. Silica's is 9.9 eV against a measured 8.9 (Afanas'ev and Stesmans, 2000), and MgO's barriers on GaN are 2.3 eV for holes and 0.1 for electrons, against a measured 1.2 and 2.8 (Supardan and colleagues, 2019)."], "quench_ps": 13.8, "partly_crystallised": false, "strongest_bragg_peak_of_the_cations": 0.314, "barriers_ev": {"electrons": 0.416, "holes": 0.188}, "r2scan_gap_at_one_k_point_ev": 0.828, "largest_force_left_ev_angstrom": 0.643, "structure_from_learned_potential": {"lattice_angstrom": [[9.228, 5.328, 0.0], [-9.228, 5.328, 0.0], [0.0, 0.0, 46.336]], "sites_fractional": [["Si", 0.9998, 0.5022, 0.5898], ["Si", 0.1673, 0.8362, 0.5937], ["Si", 0.9965, 0.9992, 0.591], ["Si", 0.1611, 0.3319, 0.5896], ["Si", 0.33, 0.6685, 0.5917], ["Si", 0.3304, 0.1691, 0.5939], ["Si", 0.4984, 0.5077, 0.5906], ["Si", 0.6698, 0.8424, 0.5914], ["Si", 0.4996, 0.0051, 0.5929], ["Si", 0.6576, 0.3335, 0.5905], ["Si", 0.8302, 0.6622, 0.5926], ["Si", 0.8337, 0.1759, 0.5901], ["C", 0.1667, 0.6715, 0.5783], ["C", 0.332, 0.0028, 0.5796], ["C", 0.1642, 0.1657, 0.5781], ["C", 0.3297, 0.5021, 0.5779], ["C", 0.4986, 0.8358, 0.579], ["C", 0.4935, 0.3367, 0.5779], ["C", 0.6684, 0.6724, 0.5786], ["C", 0.834, 0.0063, 0.5778], ["C", 0.6633, 0.169, 0.5776], ["C", 0.8297, 0.4984, 0.5778], ["C", 0.9981, 0.8316, 0.5792], ["C", 0.9995, 0.3371, 0.5762], ["Si", 0.1671, 0.6682, 0.5372], ["Si", 0.3329, 0.0005, 0.5379], ["Si", 0.1666, 0.1662, 0.5371], ["Si", 0.3327, 0.5005, 0.5369], ["Si", 0.4996, 0.8338, 0.5375], ["Si", 0.4982, 0.3335, 0.5371], ["Si", 0.6674, 0.6678, 0.5373], ["Si", 0.8335, 0.001, 0.5369], ["Si", 0.6657, 0.1668, 0.537], ["Si", 0.8325, 0.4997, 0.537], ["Si", 0.9999, 0.8327, 0.5377], ["Si", 0.9997, 0.3338, 0.5362], ["C", 0.1667, 0.5, 0.5236], ["C", 0.3333, 0.8333, 0.5236], ["C", 0.1667, 1.0, 0.5236], ["C", 0.3333, 0.3333, 0.5236], ["C", 0.5, 0.6667, 0.5236], ["C", 0.5, 0.1667, 0.5236], ["C", 0.6667, 0.5, 0.5236], ["C", 0.8333, 0.8333, 0.5236], ["C", 0.6667, 1.0, 0.5236], ["C", 0.8333, 0.3333, 0.5236], ["C", 0.0, 0.6667, 0.5236], ["C", 0.0, 0.1667, 0.5236], ["Si", 0.1667, 0.5, 0.4827], ["Si", 0.3333, 0.8333, 0.4827], ["Si", 0.1667, 1.0, 0.4827], ["Si", 0.3333, 0.3333, 0.4827], ["Si", 0.5, 0.6667, 0.4827], ["Si", 0.5, 0.1667, 0.4827], ["Si", 0.6667, 0.5, 0.4827], ["Si", 0.8333, 0.8333, 0.4827], ["Si", 0.6667, 1.0, 0.4827], ["Si", 0.8333, 0.3333, 0.4827], ["Si", 0.0, 0.6667, 0.4827], ["Si", 0.0, 0.1667, 0.4827], ["C", 0.1667, 0.6667, 0.4691], ["C", 0.3333, 0.0, 0.4691], ["C", 0.1667, 0.1667, 0.4691], ["C", 0.3333, 0.5, 0.4691], ["C", 0.5, 0.8333, 0.4691], ["C", 0.5, 0.3333, 0.4691], ["C", 0.6667, 0.6667, 0.4691], ["C", 0.8333, 0.0, 0.4691], ["C", 0.6667, 0.1667, 0.4691], ["C", 0.8333, 0.5, 0.4691], ["C", 0.0, 0.8333, 0.4691], ["C", 0.0, 0.3333, 0.4691], ["Si", 0.1667, 0.6667, 0.4284], ["Si", 0.3333, 0.0, 0.4284], ["Si", 0.1667, 0.1667, 0.4284], ["Si", 0.3333, 0.5, 0.4284], ["Si", 0.5, 0.8333, 0.4284], ["Si", 0.5, 0.3333, 0.4284], ["Si", 0.6667, 0.6667, 0.4284], ["Si", 0.8333, 0.0, 0.4284], ["Si", 0.6667, 0.1667, 0.4284], ["Si", 0.8333, 0.5, 0.4284], ["Si", 0.0, 0.8333, 0.4284], ["Si", 0.0, 0.3333, 0.4284], ["C", 1.0, 0.5, 0.4149], ["C", 0.1667, 0.8333, 0.4149], ["C", 0.0, 0.0, 0.4149], ["C", 0.1667, 0.3333, 0.4149], ["C", 0.3333, 0.6667, 0.4149], ["C", 0.3333, 0.1667, 0.4149], ["C", 0.5, 0.5, 0.4149], ["C", 0.6667, 0.8333, 0.4149], ["C", 0.5, 1.0, 0.4149], ["C", 0.6667, 0.3333, 0.4149], ["C", 0.8333, 0.6667, 0.4149], ["C", 0.8333, 0.1667, 0.4149], ["Si", 1.0, 0.5, 0.3741], ["Si", 0.1667, 0.8333, 0.3741], ["Si", 0.0, 0.0, 0.3741], ["Si", 0.1667, 0.3333, 0.3741], ["Si", 0.3333, 0.6667, 0.3741], ["Si", 0.3333, 0.1667, 0.3741], ["Si", 0.5, 0.5, 0.3741], ["Si", 0.6667, 0.8333, 0.3741], ["Si", 0.5, 1.0, 0.3741], ["Si", 0.6667, 0.3333, 0.3741], ["Si", 0.8333, 0.6667, 0.3741], ["Si", 0.8333, 0.1667, 0.3741], ["C", 0.1667, 0.6667, 0.3605], ["C", 0.3333, 0.0, 0.3605], ["C", 0.1667, 0.1667, 0.3605], ["C", 0.3333, 0.5, 0.3605], ["C", 0.5, 0.8333, 0.3605], ["C", 0.5, 0.3333, 0.3605], ["C", 0.6667, 0.6667, 0.3605], ["C", 0.8333, 0.0, 0.3605], ["C", 0.6667, 0.1667, 0.3605], ["C", 0.8333, 0.5, 0.3605], ["C", 0.0, 0.8333, 0.3605], ["C", 0.0, 0.3333, 0.3605], ["H", 0.1667, 0.6667, 0.3374], ["H", 0.3333, 0.0, 0.3374], ["H", 0.1667, 0.1667, 0.3374], ["H", 0.3333, 0.5, 0.3374], ["H", 0.5, 0.8333, 0.3374], ["H", 0.5, 0.3333, 0.3374], ["H", 0.6667, 0.6667, 0.3374], ["H", 0.8333, 0.0, 0.3374], ["H", 0.6667, 0.1667, 0.3374], ["H", 0.8333, 0.5, 0.3374], ["H", 0.0, 0.8333, 0.3374], ["H", 0.0, 0.3333, 0.3374], ["Si", 0.0018, 0.5026, 0.9995], ["Si", 0.172, 0.8329, 0.9976], ["Si", 0.0124, 0.003, 0.9997], ["Si", 0.1668, 0.3349, 0.9992], ["Si", 0.3289, 0.6618, 0.001], ["Si", 0.3384, 0.1685, 0.9993], ["Si", 0.5007, 0.506, 0.9988], ["Si", 0.6615, 0.8291, 0.0029], ["Si", 0.5033, 0.9989, 0.9993], ["Si", 0.6707, 0.3383, 0.0071], ["Si", 0.8275, 0.6745, 0.9966], ["Si", 0.84, 0.1719, 0.9979], ["C", 0.1669, 0.6675, 0.0143], ["C", 0.3377, 0.0016, 0.0131], ["C", 0.1719, 0.1702, 0.0134], ["C", 0.3334, 0.498, 0.0141], ["C", 0.497, 0.832, 0.0146], ["C", 0.5026, 0.3379, 0.013], ["C", 0.6647, 0.6658, 0.0146], ["C", 0.8379, 0.0025, 0.0122], ["C", 0.6711, 0.1691, 0.0124], ["C", 0.8345, 0.5074, 0.0132], ["C", 0.0023, 0.8329, 0.0125], ["C", 0.0006, 0.3337, 0.0136], ["Si", 0.1668, 0.6671, 0.0542], ["Si", 0.3333, 0.9993, 0.0537], ["Si", 0.1672, 0.1669, 0.054], ["Si", 0.3331, 0.4996, 0.0543], ["Si", 0.4989, 0.8325, 0.0548], ["Si", 0.4998, 0.3344, 0.0547], ["Si", 0.6665, 0.6667, 0.0546], ["Si", 0.8342, 0.0, 0.0538], ["Si", 0.6677, 0.1666, 0.0546], ["Si", 0.8342, 0.5026, 0.0545], ["Si", 0.0004, 0.8329, 0.0534], ["Si", 0.0004, 0.3332, 0.054], ["C", 0.1667, 0.5, 0.0678], ["C", 0.3333, 0.8333, 0.0678], ["C", 0.1667, 1.0, 0.0678], ["C", 0.3333, 0.3333, 0.0678], ["C", 0.5, 0.6667, 0.0678], ["C", 0.5, 0.1667, 0.0678], ["C", 0.6667, 0.5, 0.0678], ["C", 0.8333, 0.8333, 0.0678], ["C", 0.6667, 1.0, 0.0678], ["C", 0.8333, 0.3333, 0.0678], ["C", 0.0, 0.6667, 0.0678], ["C", 0.0, 0.1667, 0.0678], ["Si", 0.1667, 0.5, 0.1087], ["Si", 0.3333, 0.8333, 0.1087], ["Si", 0.1667, 1.0, 0.1087], ["Si", 0.3333, 0.3333, 0.1087], ["Si", 0.5, 0.6667, 0.1087], ["Si", 0.5, 0.1667, 0.1087], ["Si", 0.6667, 0.5, 0.1087], ["Si", 0.8333, 0.8333, 0.1087], ["Si", 0.6667, 1.0, 0.1087], ["Si", 0.8333, 0.3333, 0.1087], ["Si", 0.0, 0.6667, 0.1087], ["Si", 0.0, 0.1667, 0.1087], ["C", 0.1667, 0.6667, 0.1223], ["C", 0.3333, 0.0, 0.1223], ["C", 0.1667, 0.1667, 0.1223], ["C", 0.3333, 0.5, 0.1223], ["C", 0.5, 0.8333, 0.1223], ["C", 0.5, 0.3333, 0.1223], ["C", 0.6667, 0.6667, 0.1223], ["C", 0.8333, 0.0, 0.1223], ["C", 0.6667, 0.1667, 0.1223], ["C", 0.8333, 0.5, 0.1223], ["C", 0.0, 0.8333, 0.1223], ["C", 0.0, 0.3333, 0.1223], ["Si", 0.1667, 0.6667, 0.163], ["Si", 0.3333, 0.0, 0.163], ["Si", 0.1667, 0.1667, 0.163], ["Si", 0.3333, 0.5, 0.163], ["Si", 0.5, 0.8333, 0.163], ["Si", 0.5, 0.3333, 0.163], ["Si", 0.6667, 0.6667, 0.163], ["Si", 0.8333, 0.0, 0.163], ["Si", 0.6667, 0.1667, 0.163], ["Si", 0.8333, 0.5, 0.163], ["Si", 0.0, 0.8333, 0.163], ["Si", 0.0, 0.3333, 0.163], ["C", 1.0, 0.5, 0.1765], ["C", 0.1667, 0.8333, 0.1765], ["C", 0.0, 0.0, 0.1765], ["C", 0.1667, 0.3333, 0.1765], ["C", 0.3333, 0.6667, 0.1765], ["C", 0.3333, 0.1667, 0.1765], ["C", 0.5, 0.5, 0.1765], ["C", 0.6667, 0.8333, 0.1765], ["C", 0.5, 1.0, 0.1765], ["C", 0.6667, 0.3333, 0.1765], ["C", 0.8333, 0.6667, 0.1765], ["C", 0.8333, 0.1667, 0.1765], ["Si", 1.0, 0.5, 0.2174], ["Si", 0.1667, 0.8333, 0.2174], ["Si", 0.0, 0.0, 0.2174], ["Si", 0.1667, 0.3333, 0.2174], ["Si", 0.3333, 0.6667, 0.2174], ["Si", 0.3333, 0.1667, 0.2174], ["Si", 0.5, 0.5, 0.2174], ["Si", 0.6667, 0.8333, 0.2174], ["Si", 0.5, 1.0, 0.2174], ["Si", 0.6667, 0.3333, 0.2174], ["Si", 0.8333, 0.6667, 0.2174], ["Si", 0.8333, 0.1667, 0.2174], ["C", 0.1667, 0.6667, 0.231], ["C", 0.3333, 0.0, 0.231], ["C", 0.1667, 0.1667, 0.231], ["C", 0.3333, 0.5, 0.231], ["C", 0.5, 0.8333, 0.231], ["C", 0.5, 0.3333, 0.231], ["C", 0.6667, 0.6667, 0.231], ["C", 0.8333, 0.0, 0.231], ["C", 0.6667, 0.1667, 0.231], ["C", 0.8333, 0.5, 0.231], ["C", 0.0, 0.8333, 0.231], ["C", 0.0, 0.3333, 0.231], ["H", 0.1667, 0.6667, 0.2541], ["H", 0.3333, 0.0, 0.2541], ["H", 0.1667, 0.1667, 0.2541], ["H", 0.3333, 0.5, 0.2541], ["H", 0.5, 0.8333, 0.2541], ["H", 0.5, 0.3333, 0.2541], ["H", 0.6667, 0.6667, 0.2541], ["H", 0.8333, 0.0, 0.2541], ["H", 0.6667, 0.1667, 0.2541], ["H", 0.8333, 0.5, 0.2541], ["H", 0.0, 0.8333, 0.2541], ["H", 0.0, 0.3333, 0.2541], ["O", 0.1701, 0.8374, 0.6302], ["Lu", 0.0473, 0.8714, 0.7867], ["O", 0.5067, 0.0123, 0.6283], ["Lu", 0.2968, 0.885, 0.7416], ["O", 0.6661, 0.4341, 0.6821], ["Lu", 0.9862, 0.8175, 0.6542], ["N", 0.1341, 0.0116, 0.6819], ["O", 0.5149, 0.8976, 0.675], ["N", 0.1686, 0.4414, 0.9048], ["O", 0.2569, 0.4244, 0.8511], ["O", 0.1538, 0.9833, 0.7471], ["O", 0.7427, 0.8068, 0.735], ["Lu", 0.6234, 0.2663, 0.7154], ["O", 0.9075, 0.4955, 0.9092], ["N", 0.2574, 0.3397, 0.6812], ["N", 0.4634, 0.7067, 0.8199], ["Lu", 0.727, 0.6852, 0.8283], ["Lu", 0.8193, 0.416, 0.6531], ["N", 0.872, 0.2067, 0.7989], ["N", 0.4989, 0.8891, 0.7571], ["O", 0.3252, 0.6522, 0.9663], ["Lu", 0.06, 0.2821, 0.7712], ["N", 0.0351, 0.4367, 0.7421], ["O", 0.8633, 0.4053, 0.8488], ["O", 0.4122, 0.0819, 0.7066], ["Lu", 0.3406, 0.4782, 0.8088], ["O", 0.0208, 0.0099, 0.964], ["O", 0.4505, 0.5421, 0.7651], ["Lu", 0.9286, 0.0467, 0.8171], ["O", 0.0353, 0.8079, 0.8995], ["O", 0.7319, 0.1538, 0.7331], ["N", 0.9945, 0.4599, 0.6838], ["O", 0.6364, 0.334, 0.6255], ["Lu", 0.62, 0.8955, 0.7154], ["Lu", 0.3442, 0.9595, 0.6644], ["Lu", 0.652, 0.3721, 0.8422], ["O", 0.3489, 0.1789, 0.965], ["O", 0.1633, 0.343, 0.9643], ["Lu", 0.3233, 0.6239, 0.8747], ["N", 0.5242, 0.6501, 0.6963], ["Hf", 0.71, 0.0481, 0.6549], ["Lu", 0.6358, 0.6208, 0.9218], ["O", 0.8301, 0.6457, 0.6281], ["O", 0.5268, 0.9912, 0.9652], ["N", 0.1596, 0.1947, 0.8016], ["O", 0.0077, 0.5007, 0.625], ["Lu", 0.3557, 0.4912, 0.7202], ["O", 0.2145, 0.7599, 0.7039], ["Lu", 0.2649, 0.7396, 0.8118], ["Lu", 0.8069, 0.9436, 0.9518], ["Lu", 0.9528, 0.6121, 0.8716], ["O", 0.9138, 0.7237, 0.6972], ["O", 0.7759, 0.8541, 0.9116], ["Lu", 0.237, 0.9335, 0.8693], ["O", 0.239, 0.9385, 0.8156], ["O", 0.5019, 0.5308, 0.6263], ["N", 0.1895, 0.71, 0.857], ["Hf", 0.1516, 0.1617, 0.6527], ["O", 0.4758, 0.3706, 0.7271], ["N", 0.1099, 0.7189, 0.7711], ["N", 0.1847, 0.8354, 0.9611], ["N", 0.9886, 0.5011, 0.9643], ["Lu", 0.3089, 0.2966, 0.8778], ["O", 0.8428, 0.161, 0.9623], ["O", 0.7145, 0.5597, 0.8676], ["O", 0.9927, 0.9925, 0.6269], ["O", 0.6787, 0.864, 0.6273], ["Lu", 0.9487, 0.4985, 0.7818], ["O", 0.3226, 0.6598, 0.6281], ["Lu", 0.9804, 0.6694, 0.9398], ["Lu", 0.6961, 0.606, 0.712], ["O", 0.1679, 0.091, 0.8939], ["Lu", 0.9275, 0.2509, 0.7078], ["Lu", 0.0163, 0.3413, 0.8428], ["O", 0.4388, 0.4203, 0.911], ["Lu", 0.5859, 0.7669, 0.7778], ["N", 0.4598, 0.6942, 0.9148], ["Hf", 0.3223, 0.4955, 0.9357], ["Lu", 0.2173, 0.0249, 0.9356], ["Lu", 0.4882, 0.3715, 0.6537], ["Lu", 0.952, 0.9459, 0.7162], ["O", 0.7855, 0.5413, 0.8052], ["N", 0.8097, 0.844, 0.7934], ["O", 0.4994, 0.5177, 0.9641], ["Lu", 0.3848, 0.8363, 0.9368], ["O", 0.4182, 0.1973, 0.8536], ["O", 0.51, 0.4298, 0.8162], ["O", 0.1434, 0.3213, 0.625], ["O", 0.0612, 0.1739, 0.7315], ["Lu", 0.6583, 0.1098, 0.776], ["Hf", 0.0209, 0.5898, 0.7172], ["Lu", 0.948, 0.9545, 0.883], ["O", 0.346, 0.9674, 0.9078], ["O", 0.9391, 0.8498, 0.8443], ["Lu", 0.2658, 0.1645, 0.7169], ["O", 0.7171, 0.213, 0.6777], ["N", 0.8068, 0.6897, 0.9604], ["Lu", 0.5106, 0.7078, 0.6533], ["N", 0.325, 0.1725, 0.6317], ["N", 0.8307, 0.0212, 0.6864], ["O", 0.9441, 0.1277, 0.8597], ["O", 0.1337, 0.4897, 0.8038], ["Lu", 0.3488, 0.1652, 0.8092], ["Lu", 0.1574, 0.4824, 0.6535], ["Lu", 0.6011, 0.4396, 0.7725], ["O", 0.7861, 0.4912, 0.741], ["O", 0.8365, 0.1946, 0.6253], ["N", 0.5358, 0.2189, 0.7801], ["Lu", 0.9742, 0.3616, 0.9318]]}, "structure_after_r2scan": {"lattice_angstrom": [[9.228, 5.328, 0.0], [-9.228, 5.328, 0.0], [0.0, 0.0, 46.336]], "sites_fractional": [["Si", 0.9985, 0.5005, 0.5909], ["Si", 0.1667, 0.8344, 0.5932], ["Si", 0.9964, 0.9989, 0.5912], ["Si", 0.1605, 0.3305, 0.59], ["Si", 0.3277, 0.6648, 0.592], ["Si", 0.3322, 0.1678, 0.5942], ["Si", 0.4979, 0.5054, 0.5902], ["Si", 0.6681, 0.8386, 0.591], ["Si", 0.5001, 0.0029, 0.5921], ["Si", 0.6586, 0.334, 0.5905], ["Si", 0.8293, 0.6627, 0.5922], ["Si", 0.8324, 0.1736, 0.5907], ["C", 0.165, 0.6689, 0.5785], ["C", 0.3321, 0.0015, 0.5793], ["C", 0.165, 0.1651, 0.5784], ["C", 0.3288, 0.5, 0.5778], ["C", 0.4971, 0.8328, 0.5788], ["C", 0.494, 0.3353, 0.5778], ["C", 0.6669, 0.6704, 0.578], ["C", 0.833, 0.0046, 0.5779], ["C", 0.6637, 0.1686, 0.5776], ["C", 0.8304, 0.4984, 0.5779], ["C", 0.9983, 0.832, 0.5789], ["C", 0.9984, 0.3355, 0.5767], ["Si", 0.1666, 0.6674, 0.5374], ["Si", 0.3329, 0.0004, 0.5379], ["Si", 0.1669, 0.1661, 0.5374], ["Si", 0.3324, 0.5, 0.537], ["Si", 0.4991, 0.8329, 0.5375], ["Si", 0.4981, 0.333, 0.5372], ["Si", 0.6671, 0.6675, 0.5372], ["Si", 0.8334, 0.0009, 0.5371], ["Si", 0.6661, 0.1669, 0.5371], ["Si", 0.8329, 0.4996, 0.5372], ["Si", 0.0, 0.8329, 0.5377], ["Si", 0.9994, 0.3336, 0.5366], ["C", 0.1667, 0.5, 0.5236], ["C", 0.3333, 0.8333, 0.5236], ["C", 0.1667, 1.0, 0.5236], ["C", 0.3333, 0.3333, 0.5236], ["C", 0.5, 0.6667, 0.5236], ["C", 0.5, 0.1667, 0.5236], ["C", 0.6667, 0.5, 0.5236], ["C", 0.8333, 0.8333, 0.5236], ["C", 0.6667, 1.0, 0.5236], ["C", 0.8333, 0.3333, 0.5236], ["C", 0.0, 0.6667, 0.5236], ["C", 0.0, 0.1667, 0.5236], ["Si", 0.1667, 0.5, 0.4827], ["Si", 0.3333, 0.8333, 0.4827], ["Si", 0.1667, 1.0, 0.4827], ["Si", 0.3333, 0.3333, 0.4827], ["Si", 0.5, 0.6667, 0.4827], ["Si", 0.5, 0.1667, 0.4827], ["Si", 0.6667, 0.5, 0.4827], ["Si", 0.8333, 0.8333, 0.4827], ["Si", 0.6667, 1.0, 0.4827], ["Si", 0.8333, 0.3333, 0.4827], ["Si", 0.0, 0.6667, 0.4827], ["Si", 0.0, 0.1667, 0.4827], ["C", 0.1667, 0.6667, 0.4691], ["C", 0.3333, 0.0, 0.4691], ["C", 0.1667, 0.1667, 0.4691], ["C", 0.3333, 0.5, 0.4691], ["C", 0.5, 0.8333, 0.4691], ["C", 0.5, 0.3333, 0.4691], ["C", 0.6667, 0.6667, 0.4691], ["C", 0.8333, 0.0, 0.4691], ["C", 0.6667, 0.1667, 0.4691], ["C", 0.8333, 0.5, 0.4691], ["C", 0.0, 0.8333, 0.4691], ["C", 0.0, 0.3333, 0.4691], ["Si", 0.1667, 0.6667, 0.4284], ["Si", 0.3333, 0.0, 0.4284], ["Si", 0.1667, 0.1667, 0.4284], ["Si", 0.3333, 0.5, 0.4284], ["Si", 0.5, 0.8333, 0.4284], ["Si", 0.5, 0.3333, 0.4284], ["Si", 0.6667, 0.6667, 0.4284], ["Si", 0.8333, 0.0, 0.4284], ["Si", 0.6667, 0.1667, 0.4284], ["Si", 0.8333, 0.5, 0.4284], ["Si", 0.0, 0.8333, 0.4284], ["Si", 0.0, 0.3333, 0.4284], ["C", 1.0, 0.5, 0.4149], ["C", 0.1667, 0.8333, 0.4149], ["C", 0.0, 0.0, 0.4149], ["C", 0.1667, 0.3333, 0.4149], ["C", 0.3333, 0.6667, 0.4149], ["C", 0.3333, 0.1667, 0.4149], ["C", 0.5, 0.5, 0.4149], ["C", 0.6667, 0.8333, 0.4149], ["C", 0.5, 1.0, 0.4149], ["C", 0.6667, 0.3333, 0.4149], ["C", 0.8333, 0.6667, 0.4149], ["C", 0.8333, 0.1667, 0.4149], ["Si", 1.0, 0.5, 0.3741], ["Si", 0.1667, 0.8333, 0.3741], ["Si", 0.0, 0.0, 0.3741], ["Si", 0.1667, 0.3333, 0.3741], ["Si", 0.3333, 0.6667, 0.3741], ["Si", 0.3333, 0.1667, 0.3741], ["Si", 0.5, 0.5, 0.3741], ["Si", 0.6667, 0.8333, 0.3741], ["Si", 0.5, 1.0, 0.3741], ["Si", 0.6667, 0.3333, 0.3741], ["Si", 0.8333, 0.6667, 0.3741], ["Si", 0.8333, 0.1667, 0.3741], ["C", 0.1667, 0.6667, 0.3605], ["C", 0.3333, 0.0, 0.3605], ["C", 0.1667, 0.1667, 0.3605], ["C", 0.3333, 0.5, 0.3605], ["C", 0.5, 0.8333, 0.3605], ["C", 0.5, 0.3333, 0.3605], ["C", 0.6667, 0.6667, 0.3605], ["C", 0.8333, 0.0, 0.3605], ["C", 0.6667, 0.1667, 0.3605], ["C", 0.8333, 0.5, 0.3605], ["C", 0.0, 0.8333, 0.3605], ["C", 0.0, 0.3333, 0.3605], ["H", 0.1667, 0.6667, 0.3374], ["H", 0.3333, 0.0, 0.3374], ["H", 0.1667, 0.1667, 0.3374], ["H", 0.3333, 0.5, 0.3374], ["H", 0.5, 0.8333, 0.3374], ["H", 0.5, 0.3333, 0.3374], ["H", 0.6667, 0.6667, 0.3374], ["H", 0.8333, 0.0, 0.3374], ["H", 0.6667, 0.1667, 0.3374], ["H", 0.8333, 0.5, 0.3374], ["H", 0.0, 0.8333, 0.3374], ["H", 0.0, 0.3333, 0.3374], ["Si", 0.0006, 0.5017, 0.9987], ["Si", 0.1762, 0.8332, 0.9966], ["Si", 0.017, 0.0025, 0.998], ["Si", 0.1661, 0.3337, 0.9986], ["Si", 0.328, 0.6576, 0.0004], ["Si", 0.3404, 0.1679, 0.9989], ["Si", 0.4988, 0.5024, 0.9985], ["Si", 0.6635, 0.8299, 0.0086], ["Si", 0.505, 0.9985, 0.9992], ["Si", 0.6706, 0.3375, 0.0063], ["Si", 0.8296, 0.6763, 0.9968], ["Si", 0.8393, 0.1696, 0.9962], ["C", 0.168, 0.6662, 0.0137], ["C", 0.3396, 0.0011, 0.0128], ["C", 0.1723, 0.1696, 0.0128], ["C", 0.3329, 0.496, 0.0139], ["C", 0.497, 0.8297, 0.0145], ["C", 0.5031, 0.337, 0.0132], ["C", 0.6643, 0.6645, 0.0146], ["C", 0.8372, 0.9989, 0.0104], ["C", 0.6722, 0.1683, 0.0121], ["C", 0.8342, 0.5071, 0.0129], ["C", 0.0051, 0.8333, 0.012], ["C", 0.9993, 0.3318, 0.0128], ["Si", 0.1665, 0.6664, 0.0537], ["Si", 0.3337, 0.9995, 0.0534], ["Si", 0.1678, 0.1666, 0.0536], ["Si", 0.3324, 0.4986, 0.054], ["Si", 0.4975, 0.8316, 0.0552], ["Si", 0.4996, 0.3338, 0.0545], ["Si", 0.6659, 0.6652, 0.0552], ["Si", 0.8352, 0.0005, 0.0543], ["Si", 0.6679, 0.1673, 0.0542], ["Si", 0.8342, 0.5024, 0.0542], ["Si", 0.0018, 0.8331, 0.053], ["Si", 0.0, 0.3334, 0.0534], ["C", 0.1667, 0.5, 0.0678], ["C", 0.3333, 0.8333, 0.0678], ["C", 0.1667, 1.0, 0.0678], ["C", 0.3333, 0.3333, 0.0678], ["C", 0.5, 0.6667, 0.0678], ["C", 0.5, 0.1667, 0.0678], ["C", 0.6667, 0.5, 0.0678], ["C", 0.8333, 0.8333, 0.0678], ["C", 0.6667, 1.0, 0.0678], ["C", 0.8333, 0.3333, 0.0678], ["C", 0.0, 0.6667, 0.0678], ["C", 0.0, 0.1667, 0.0678], ["Si", 0.1667, 0.5, 0.1087], ["Si", 0.3333, 0.8333, 0.1087], ["Si", 0.1667, 1.0, 0.1087], ["Si", 0.3333, 0.3333, 0.1087], ["Si", 0.5, 0.6667, 0.1087], ["Si", 0.5, 0.1667, 0.1087], ["Si", 0.6667, 0.5, 0.1087], ["Si", 0.8333, 0.8333, 0.1087], ["Si", 0.6667, 1.0, 0.1087], ["Si", 0.8333, 0.3333, 0.1087], ["Si", 0.0, 0.6667, 0.1087], ["Si", 0.0, 0.1667, 0.1087], ["C", 0.1667, 0.6667, 0.1223], ["C", 0.3333, 0.0, 0.1223], ["C", 0.1667, 0.1667, 0.1223], ["C", 0.3333, 0.5, 0.1223], ["C", 0.5, 0.8333, 0.1223], ["C", 0.5, 0.3333, 0.1223], ["C", 0.6667, 0.6667, 0.1223], ["C", 0.8333, 0.0, 0.1223], ["C", 0.6667, 0.1667, 0.1223], ["C", 0.8333, 0.5, 0.1223], ["C", 0.0, 0.8333, 0.1223], ["C", 0.0, 0.3333, 0.1223], ["Si", 0.1667, 0.6667, 0.163], ["Si", 0.3333, 0.0, 0.163], ["Si", 0.1667, 0.1667, 0.163], ["Si", 0.3333, 0.5, 0.163], ["Si", 0.5, 0.8333, 0.163], ["Si", 0.5, 0.3333, 0.163], ["Si", 0.6667, 0.6667, 0.163], ["Si", 0.8333, 0.0, 0.163], ["Si", 0.6667, 0.1667, 0.163], ["Si", 0.8333, 0.5, 0.163], ["Si", 0.0, 0.8333, 0.163], ["Si", 0.0, 0.3333, 0.163], ["C", 1.0, 0.5, 0.1765], ["C", 0.1667, 0.8333, 0.1765], ["C", 0.0, 0.0, 0.1765], ["C", 0.1667, 0.3333, 0.1765], ["C", 0.3333, 0.6667, 0.1765], ["C", 0.3333, 0.1667, 0.1765], ["C", 0.5, 0.5, 0.1765], ["C", 0.6667, 0.8333, 0.1765], ["C", 0.5, 1.0, 0.1765], ["C", 0.6667, 0.3333, 0.1765], ["C", 0.8333, 0.6667, 0.1765], ["C", 0.8333, 0.1667, 0.1765], ["Si", 1.0, 0.5, 0.2174], ["Si", 0.1667, 0.8333, 0.2174], ["Si", 0.0, 0.0, 0.2174], ["Si", 0.1667, 0.3333, 0.2174], ["Si", 0.3333, 0.6667, 0.2174], ["Si", 0.3333, 0.1667, 0.2174], ["Si", 0.5, 0.5, 0.2174], ["Si", 0.6667, 0.8333, 0.2174], ["Si", 0.5, 1.0, 0.2174], ["Si", 0.6667, 0.3333, 0.2174], ["Si", 0.8333, 0.6667, 0.2174], ["Si", 0.8333, 0.1667, 0.2174], ["C", 0.1667, 0.6667, 0.231], ["C", 0.3333, 0.0, 0.231], ["C", 0.1667, 0.1667, 0.231], ["C", 0.3333, 0.5, 0.231], ["C", 0.5, 0.8333, 0.231], ["C", 0.5, 0.3333, 0.231], ["C", 0.6667, 0.6667, 0.231], ["C", 0.8333, 0.0, 0.231], ["C", 0.6667, 0.1667, 0.231], ["C", 0.8333, 0.5, 0.231], ["C", 0.0, 0.8333, 0.231], ["C", 0.0, 0.3333, 0.231], ["H", 0.1667, 0.6667, 0.2541], ["H", 0.3333, 0.0, 0.2541], ["H", 0.1667, 0.1667, 0.2541], ["H", 0.3333, 0.5, 0.2541], ["H", 0.5, 0.8333, 0.2541], ["H", 0.5, 0.3333, 0.2541], ["H", 0.6667, 0.6667, 0.2541], ["H", 0.8333, 0.0, 0.2541], ["H", 0.6667, 0.1667, 0.2541], ["H", 0.8333, 0.5, 0.2541], ["H", 0.0, 0.8333, 0.2541], ["H", 0.0, 0.3333, 0.2541], ["O", 0.1702, 0.8363, 0.6295], ["Lu", 0.0533, 0.855, 0.7908], ["O", 0.5087, 0.0089, 0.6273], ["Lu", 0.2906, 0.8567, 0.7441], ["O", 0.6679, 0.4209, 0.6822], ["Lu", 0.9837, 0.8148, 0.6536], ["N", 0.1424, 0.0063, 0.6813], ["O", 0.5117, 0.8839, 0.6745], ["N", 0.1608, 0.4495, 0.9025], ["O", 0.2897, 0.4075, 0.8538], ["O", 0.1415, 0.9473, 0.7473], ["O", 0.7394, 0.7933, 0.7366], ["Lu", 0.6133, 0.2443, 0.716], ["O", 0.9023, 0.502, 0.9078], ["N", 0.2522, 0.3394, 0.6803], ["N", 0.4931, 0.6811, 0.8233], ["Lu", 0.7232, 0.656, 0.8315], ["Lu", 0.8134, 0.3884, 0.6544], ["N", 0.8637, 0.1859, 0.797], ["N", 0.4929, 0.8593, 0.7612], ["O", 0.3268, 0.6458, 0.9656], ["Lu", 0.0656, 0.2592, 0.773], ["N", 0.0177, 0.3997, 0.7468], ["O", 0.9167, 0.425, 0.8452], ["O", 0.406, 0.0559, 0.7066], ["Lu", 0.3572, 0.4612, 0.8096], ["O", 0.0296, 0.0113, 0.9624], ["O", 0.4668, 0.5248, 0.7661], ["Lu", 0.9151, 0.0353, 0.8175], ["O", 0.0892, 0.8194, 0.9008], ["O", 0.7156, 0.1202, 0.732], ["N", 0.9829, 0.4302, 0.6869], ["O", 0.639, 0.3369, 0.6254], ["Lu", 0.6117, 0.8757, 0.7157], ["Lu", 0.3512, 0.9773, 0.6606], ["Lu", 0.6845, 0.3544, 0.8436], ["O", 0.3562, 0.1784, 0.9647], ["O", 0.1613, 0.3418, 0.9635], ["Lu", 0.372, 0.6272, 0.8718], ["N", 0.5245, 0.633, 0.6952], ["Hf", 0.7073, 0.0323, 0.6553], ["Lu", 0.6302, 0.5993, 0.9209], ["O", 0.8271, 0.6523, 0.6272], ["O", 0.5344, 0.9817, 0.9658], ["N", 0.1476, 0.1432, 0.8023], ["O", 0.0037, 0.4961, 0.6262], ["Lu", 0.3558, 0.4754, 0.7197], ["O", 0.2118, 0.7035, 0.7118], ["Lu", 0.2914, 0.7336, 0.8102], ["Lu", 0.8175, 0.9237, 0.9482], ["Lu", 0.0173, 0.6287, 0.8712], ["O", 0.9053, 0.7226, 0.6954], ["O", 0.8145, 0.842, 0.9086], ["Lu", 0.3053, 0.9507, 0.8687], ["O", 0.2593, 0.9228, 0.8157], ["O", 0.4999, 0.5246, 0.6258], ["N", 0.2462, 0.7215, 0.8571], ["Hf", 0.1554, 0.1594, 0.6533], ["O", 0.4672, 0.3513, 0.7247], ["N", 0.1133, 0.6918, 0.7766], ["N", 0.1947, 0.8381, 0.9601], ["N", 0.9829, 0.5038, 0.9635], ["Lu", 0.3939, 0.3069, 0.8733], ["O", 0.8458, 0.1535, 0.9609], ["O", 0.6463, 0.4967, 0.8699], ["O", 0.9948, 0.9948, 0.6269], ["O", 0.6755, 0.8553, 0.6268], ["Lu", 0.9597, 0.4683, 0.7914], ["O", 0.3172, 0.6508, 0.6282], ["Lu", 0.9841, 0.678, 0.9394], ["Lu", 0.6969, 0.5922, 0.712], ["O", 0.2198, 0.0949, 0.8862], ["Lu", 0.9237, 0.2253, 0.7103], ["Lu", 0.0589, 0.3374, 0.8524], ["O", 0.4226, 0.3996, 0.9132], ["Lu", 0.6048, 0.7503, 0.7789], ["N", 0.4817, 0.689, 0.9149], ["Hf", 0.3124, 0.4842, 0.9342], ["Lu", 0.2434, 0.0284, 0.9328], ["Lu", 0.4926, 0.3737, 0.6545], ["Lu", 0.9488, 0.927, 0.7169], ["O", 0.7743, 0.5024, 0.8065], ["N", 0.8218, 0.8223, 0.7983], ["O", 0.4999, 0.513, 0.9638], ["Lu", 0.3957, 0.8292, 0.9365], ["O", 0.4707, 0.1639, 0.8507], ["O", 0.5006, 0.3792, 0.817], ["O", 0.144, 0.3185, 0.6253], ["O", 0.0649, 0.1564, 0.7323], ["Lu", 0.648, 0.0872, 0.7747], ["Hf", 0.0099, 0.5503, 0.7226], ["Lu", 0.989, 0.9386, 0.8799], ["O", 0.3954, 0.9881, 0.9096], ["O", 0.9409, 0.7711, 0.8493], ["Lu", 0.265, 0.1388, 0.7197], ["O", 0.6987, 0.1883, 0.6774], ["N", 0.8075, 0.7023, 0.9609], ["Lu", 0.5057, 0.6979, 0.6528], ["N", 0.3314, 0.1694, 0.6324], ["N", 0.8247, 0.0017, 0.687], ["O", 0.9544, 0.1083, 0.861], ["O", 0.1528, 0.4608, 0.8071], ["Lu", 0.3585, 0.1447, 0.8068], ["Lu", 0.1535, 0.4732, 0.6556], ["Lu", 0.6032, 0.4165, 0.7723], ["O", 0.7775, 0.474, 0.7398], ["O", 0.8313, 0.1883, 0.626], ["N", 0.5163, 0.1873, 0.771], ["Lu", 0.9646, 0.3636, 0.931]]}, "definitions": "The barrier for holes is the channel's valence edge less the insulator's, and that for electrons is the insulator's conduction edge less the channel's. By our own rule, the glass's valence edge passes over one filled level for every 20 anions, which in oxides usually puts it 0.2 to 0.7 eV under the highest, and with nitrogen can put it further. Its conduction edge passes over up to as many empty levels that are spread over fewer than ten atoms.", "run_times": ["r²SCAN and HSE06 on the channel's crystal (8 atoms): 8 s on 16 vCPUs (Intel Xeon).", "melt, quench and vibrations of the glass with PET-MAD, 6 runs (101 atoms): 1,568 to 1,692 s each on 4 vCPUs (AMD EPYC).", "r²SCAN relaxation of the glass in the DFT code, 6 runs (101 atoms): 495 to 1,159 s each on 16 vCPUs (AMD EPYC, Intel Xeon).", "levels of the glass in the DFT code, once with HSE06 and twice with dielectric-dependent PBE0, 6 runs (101 atoms): 667 to 1,086 s each on 16 vCPUs (AMD EPYC, Intel Xeon).", "melt and quench of the insulator on the channel with PET-MAD, 10 runs (277 atoms): 819 to 1,585 s each on 16 vCPUs (AMD EPYC, Intel Xeon).", "r²SCAN relaxation of the stack in the DFT code, 10 runs (373 atoms): 244 to 989 s each on 16 vCPUs (AMD EPYC, Intel Xeon)."]}